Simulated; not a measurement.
{"case": "In in place of Ge at the interface of GeO₂ on Ge(001)", "method": "The results below are calculated by density functional theory, and not measured. Each follows the name of its functional. The learned potential PET-MAD relaxed 275 starting structures. From its lowest, undistorted sites and displacements of the best, r²SCAN in our DFT code (PAW, 500 eV, Gaussian smearing of 0.1 eV) relaxed 38 to 0.02 eV/Å on a shifted 3×3 k-mesh, and gave the listed sites' values on 5×5. The slab has a dipole correction. Its two ends are held, at the distance that PET-MAD's relaxation or else the clean cell gave, unless r²SCAN's stress across it was over 0.3 GPa and so reset that. HSE06, also in our DFT code, ran on the whole cell at r²SCAN's structures. Its value is its difference from r²SCAN on 2×2, added to r²SCAN's. Taking that on 2×2 with another shift instead moves the energies and shifts that are given by up to 0.03 eV. For 1 of HSE06's sites our DFT code warned that a state with a gap or unpaired electrons might lie lower, which wasn't pursued. For the lower density, only each region's lowest site, and any undistorted rival of a distorted one, were relaxed again by r²SCAN in a wider cell, with spin where they had it and values on 3×3. The meshes leave a change of under about 0.03 eV between the densities unresolved. A site has spin only where a moment is given. Nothing has spin–orbit coupling.", "check_against_measurements": "This method failed its check against measurements: at Si/SiO₂, r²SCAN missed six segregation energies from silicon's interior by 0.46 eV (root mean square), binding all five donors and acceptors 0.4 to 0.5 eV too weakly, and HSE06 did no better. Four energies that involve the oxide's interior put the dopant 2.5 to 4.6 eV too high there, and five potential steps missed measured changes in the band offset, mostly at unknown densities of dopant, by 1.06 eV, against 0.64 eV for guessing no change. No measurement tested the offsets themselves, which site is lowest, or any interface but SiO₂ on Si and on SiC.", "numerical_checks": "In 13 cases at insulators, r²SCAN single points in VASP came within 0.06 eV of our DFT code's for one segregation energy each and any shift, and a finer k-mesh moved those by up to 0.03 eV. A longer search found one lower site for that energy, of N by 0.18 eV, and a form of Se in Si that only a dense sheet can take.", "limits": "This is one ordered interface at 0 K, with one dopant atom in each cell. It has no steps, dislocations, vacancies, clusters or second phases, which can dominate a real sample, and nothing tests whether so much of the dopant would dissolve.", "interface": "Calculated figures here are r²SCAN's, unless another method is named. The slab has 30 Å of Ge(001), at r²SCAN's lattice constant (a = 5.676 Å), under 17 Å of GeO₂. The oxide is one small network of GeO₄ tetrahedra, of about 3.6 g/cm³ on average, which stands in for the glass but repeats with the cell. The middle of its widest cage is about 2.9 Å from the nearest atom. No bond dangles, and hydrogen closes both outer faces. The cell has four Ge atoms that bond both to O and to the semiconductor, with which they are counted. They lie in one plane, and each has two O neighbours. Two O atoms each bridge two of them. It is from 96 networks that were annealed by switching bonds under a model of springs. Of the denser ones, the learned potential PET-MAD picked and annealed four of low energy, and r²SCAN's energies chose among those. A real interface has many local structures, and this is only one. It was relaxed in r²SCAN with its top free, and its outer atoms at both ends are held from then on. Two dozen coolings of 3 ps with PET-MAD, which began at 700 to 1900 K, all returned to it.", "definitions": "The segregation energy is that of the cell with In on the lowest site found at the interface, less that with it on the lowest found in one side's interior, both in place of Ge. It is negative where the dopant prefers the interface, which reaches from about 3.6 Å under the boundary to 3.5 Å over it. The boundary is the height at which Ge, below, meets GeO₂. The energies in sites count from that lowest site at the interface. Every cell is neutral and has one dopant, so in an interior too the dopants form a sheet. Its carriers can pass to the other side, 1 to 2 nm away, so that reference isn't a bulk crystal's at a set Fermi level. The shift, or potential step, is the rise that the dopant gives to the bands of GeO₂ against those of Ge, from the electrostatic potential at each side's deep atoms. In was also tried in place of O or as an interstitial, with DFT only where the potential put that near the lowest. Sites that replace different atoms are compared at the chemical potentials that the crystals Ge and GeO₂ set, which is the oxygen-poor limit, with silica or germania in the quartz form.", "warnings": ["Some of these results are doubtful; see the notes after them."], "dopant_density_in_1e14_per_cm2": 1.55, "segregation_energy_eV": {"from the interior of Ge": {"r2SCAN": -0.17, "HSE06": -0.19}, "from the interior of GeO₂": {"r2SCAN": null, "HSE06": null}}, "potential_step_eV": {"r2SCAN": 0.11, "HSE06": 0.1}, "lowest_site_at_the_interface": {"relaxed_in": "r2SCAN", "place": "the second atomic layer of Ge", "sort": "in place of Ge", "height_over_the_boundary_A": -1.9, "neighbours": "4 Ge at 2.57 to 2.62 Å", "replaces_atom": 8}, "partition_energy_eV": {"inside GeO₂ less inside Ge": {"r2SCAN": null, "HSE06": null}}, "at_a_lower_density_in_r2SCAN": {"dopant_density_in_1e14_per_cm2": 0.78, "segregation_energy_eV": {"from the interior of Ge": -0.02, "from the interior of GeO₂": null}, "potential_step_eV": 0.15, "neighbours_at_the_interface": "4 Ge at 2.58 to 2.59 Å"}, "sites": [{"relaxed_in": "r2SCAN", "place": "the interior of Ge", "sort": "in place of Ge", "height_over_the_boundary_A": -13.3, "neighbours": "4 Ge at 2.55 to 2.57 Å", "replaces_atom": 37, "counts_as_the_interface": false, "energy_eV": {"r2SCAN": 0.17, "HSE06": 0.19}}, {"relaxed_in": "r2SCAN", "place": "the sixth atomic layer of Ge", "sort": "in place of Ge", "height_over_the_boundary_A": -7.6, "neighbours": "4 Ge at 2.56 to 2.57 Å", "replaces_atom": 21, "counts_as_the_interface": false, "energy_eV": {"r2SCAN": 0.1}}, {"relaxed_in": "r2SCAN", "place": "the third atomic layer of Ge", "sort": "in place of Ge", "height_over_the_boundary_A": -3.3, "neighbours": "4 Ge at 2.56 to 2.62 Å", "replaces_atom": 10, "counts_as_the_interface": true, "energy_eV": {"r2SCAN": 0.05}, "potential_step_eV": {"r2SCAN": 0.33}}, {"relaxed_in": "r2SCAN", "place": "the second atomic layer of Ge", "sort": "in place of Ge", "height_over_the_boundary_A": -1.9, "neighbours": "4 Ge at 2.57 to 2.62 Å", "replaces_atom": 8, "counts_as_the_interface": true, "energy_eV": {"r2SCAN": 0.0, "HSE06": 0.0}, "potential_step_eV": {"r2SCAN": 0.11, "HSE06": 0.1}}, {"relaxed_in": "r2SCAN", "place": "the second atomic layer of Ge", "sort": "in place of Ge", "height_over_the_boundary_A": -1.8, "neighbours": "4 Ge at 2.56 to 2.62 Å", "replaces_atom": 5, "counts_as_the_interface": true, "energy_eV": {"r2SCAN": 0.04}, "potential_step_eV": {"r2SCAN": 0.15}}, {"relaxed_in": "r2SCAN", "place": "the first atomic layer of Ge", "sort": "in place of Ge", "height_over_the_boundary_A": -0.3, "neighbours": "2 O at 2.01 to 2.03 Å and 2 Ge at 2.63 to 2.69 Å", "replaces_atom": 1, "largest_move_of_another_atom_A": 0.6, "counts_as_the_interface": true, "energy_eV": {"r2SCAN": 0.03, "HSE06": 0.2}, "potential_step_eV": {"r2SCAN": 0.57, "HSE06": 0.58}}, {"relaxed_in": "r2SCAN", "place": "the interior of GeO₂", "sort": "as an interstitial", "height_over_the_boundary_A": 5.5, "neighbours": "8 O at 2.76 to 3.23 Å", "counts_as_the_interface": false, "energy_eV": {"r2SCAN": 0.28}, "raises_the_upper_ends_levels_against_the_lowers_by_eV": {"r2SCAN": -1.38}}, {"relaxed_in": "r2SCAN", "place": "the interior of GeO₂", "sort": "in place of Ge", "height_over_the_boundary_A": 6.9, "neighbours": "4 O at 2.00 to 2.04 Å", "replaces_atom": 107, "moment_muB": {"r2SCAN": 0.5}, "counts_as_the_interface": false, "energy_eV": {"r2SCAN": 2.17}, "raises_the_upper_ends_levels_against_the_lowers_by_eV": {"r2SCAN": 2.15}}, {"relaxed_in": "r2SCAN", "place": "the interior of GeO₂", "sort": "in place of Ge", "height_over_the_boundary_A": 7.0, "neighbours": "4 O at 2.02 to 2.06 Å", "replaces_atom": 99, "moment_muB": {"r2SCAN": 0.4}, "counts_as_the_interface": false, "energy_eV": {"r2SCAN": 2.11}, "raises_the_upper_ends_levels_against_the_lowers_by_eV": {"r2SCAN": 2.08}}], "change_in_an_electrons_potential_energy": {"about": "In r²SCAN, with the dopant on that lowest site: the median over the other atoms in slices of 4 Å, against the deep atoms of Ge.", "height_over_the_boundary_A": [-30, -26, -22, -18, -14, -10, -6, -2, 2, 6, 10, 14, 16], "eV": [-0.01, -0.01, 0.0, 0.01, 0.03, 0.07, 0.13, 0.16, 0.1, 0.1, 0.1, 0.11, 0.1]}, "why_null": ["For r²SCAN's segregation energy from GeO₂, HSE06's segregation energy from GeO₂, r²SCAN's partition energy, HSE06's partition energy and the lower density's energy from GeO₂: inside GeO₂ the dopant trades charge with Ge, so that its energy there is largely that of charging the slab, and depends on its depth."], "structures": {"about": "Cartesian positions in Å, both relaxed in r²SCAN. The doped one has the lowest site at the interface, and began from PET-MAD's relaxed structure. Atoms count from 1.", "cell": [[8.0271, 0.0, 0.0], [0.0, 8.0271, 0.0], [0.0, 0.0, 61.9253]], "boundary_z": 37.73, "held_atoms": [81, 82, 83, 84, 85, 86, 87, 88, 89, 90, 91, 92, 93, 94, 95, 96, 104, 108, 113, 118, 119, 120, 121, 123, 129, 133, 139, 144], "clean": ["Ge 3.876 1.667 37.142", "Ge 4.126 6.406 37.097", "Ge 8.001 2.285 37.131", "Ge 0.034 5.613 37.296", "Ge 5.948 2.057 35.851", "Ge 6.129 6.059 35.801", "Ge 1.938 1.941 35.719", "Ge 2.028 5.996 35.889", "Ge 5.991 4.042 34.399", "Ge 6.077 0.048 34.403", "Ge 1.945 7.948 34.366", "Ge 2.034 4.014 34.407", "Ge 4.010 4.025 32.954", "Ge 4.020 8.002 33.017", "Ge 8.015 0.002 32.912", "Ge 0.000 4.018 33.002", "Ge 4.016 1.987 31.580", "Ge 4.012 6.030 31.547", "Ge 0.015 2.031 31.545", "Ge 8.003 6.001 31.542", "Ge 6.019 2.004 30.143", "Ge 6.008 6.009 30.115", "Ge 2.022 2.011 30.133", "Ge 1.997 6.024 30.135", "Ge 6.009 4.001 28.705", "Ge 6.021 8.028 28.713", "Ge 2.003 0.003 28.713", "Ge 2.014 4.017 28.712", "Ge 4.010 4.012 27.280", "Ge 4.012 0.000 27.293", "Ge -0.001 0.002 27.289", "Ge 0.000 4.008 27.296", "Ge 4.009 2.003 25.865", "Ge 4.014 6.023 25.867", "Ge -0.001 2.007 25.868", "Ge -0.001 6.017 25.874", "Ge 6.018 2.006 24.447", "Ge 6.022 6.020 24.448", "Ge 2.004 2.004 24.444", "Ge 2.005 6.019 24.449", "Ge 6.019 4.013 23.027", "Ge 6.021 8.027 23.026", "Ge 2.004 8.024 23.025", "Ge 2.006 4.013 23.026", "Ge 4.013 4.013 21.605", "Ge 4.013 8.025 21.606", "Ge -0.001 8.026 21.603", "Ge -0.001 4.013 21.605", "Ge 4.013 2.006 20.185", "Ge 4.013 6.020 20.183", "Ge -0.001 2.007 20.183", "Ge 8.026 6.019 20.183", "Ge 6.019 2.006 18.763", "Ge 6.019 6.019 18.762", "Ge 2.006 2.006 18.763", "Ge 2.006 6.020 18.762", "Ge 6.019 4.013 17.341", "Ge 6.020 8.027 17.341", "Ge 2.006 8.027 17.341", "Ge 2.006 4.013 17.341", "Ge 4.013 4.013 15.920", "Ge 4.013 8.027 15.920", "Ge -0.001 8.027 15.920", "Ge -0.001 4.013 15.921", "Ge 4.013 2.006 14.499", "Ge 4.013 6.020 14.500", "Ge 0.000 2.006 14.500", "Ge 0.000 6.020 14.500", "Ge 6.020 2.007 13.079", "Ge 6.020 6.020 13.079", "Ge 2.006 2.006 13.079", "Ge 2.006 6.020 13.079", "Ge 6.020 4.013 11.660", "Ge 6.020 8.027 11.660", "Ge 2.006 8.027 11.660", "Ge 2.006 4.013 11.660", "Ge 4.013 4.014 10.243", "Ge 4.013 8.027 10.243", "Ge 0.000 8.027 10.243", "Ge 0.000 4.014 10.243", "Ge 4.014 2.007 8.832", "Ge 4.014 6.020 8.832", "Ge 0.000 2.007 8.832", "Ge 0.000 6.020 8.832", "Ge 6.020 2.007 7.413", "Ge 6.020 6.020 7.413", "Ge 2.007 2.007 7.413", "Ge 2.007 6.020 7.413", "H 6.020 0.818 6.450", "H 6.020 3.196 6.450", "H 6.020 7.209 6.450", "H 6.020 4.831 6.450", "H 2.007 3.196 6.450", "H 2.007 0.818 6.450", "H 2.007 4.831 6.450", "H 2.007 7.209 6.450", "Ge 7.609 3.273 45.441", "Ge 7.651 6.849 49.259", "Ge 2.911 5.991 44.554", "Ge 0.466 4.006 48.285", "Ge 5.401 6.855 42.627", "Ge 3.297 4.952 49.838", "Ge 0.066 1.557 40.269", "Ge 3.054 3.064 53.913", "Ge 3.123 2.683 40.228", "Ge 0.782 6.549 40.362", "Ge 4.555 3.176 44.752", "Ge 0.367 4.806 53.987", "Ge 4.250 2.291 51.121", "Ge 4.688 7.816 49.187", "Ge 3.561 0.571 46.463", "Ge 5.453 1.869 42.007", "Ge 6.067 2.461 53.647", "Ge 3.937 5.746 40.140", "Ge 0.491 1.130 47.338", "Ge 0.096 5.277 43.200", "Ge 1.565 6.677 51.797", "H 2.090 7.804 52.651", "H 7.842 5.519 55.205", "H 6.179 1.213 54.505", "H 2.640 1.928 54.836", "O 0.214 0.012 41.078", "O 2.084 4.485 54.239", "O 0.081 3.915 37.808", "O 5.901 0.467 42.928", "O 3.892 6.291 48.899", "O 3.800 0.832 50.270", "O 2.076 4.175 48.887", "O 4.747 3.518 54.183", "O 7.968 1.583 45.735", "O 0.983 7.268 50.255", "O 1.238 6.215 44.125", "O 2.914 2.523 52.240", "O 0.085 3.632 43.806", "O 3.264 4.327 44.952", "O 0.445 5.264 41.492", "O 4.891 0.520 47.606", "O 5.910 3.576 45.775", "O 7.617 3.261 53.725", "O 7.942 7.558 47.687", "O 6.222 7.536 49.966", "O 5.136 3.178 43.106", "O 3.247 6.970 45.942", "O 0.230 5.807 52.554", "O 3.607 4.218 40.905", "O 7.422 5.123 49.091", "O 5.304 6.522 40.910", "O 7.964 2.341 48.502", "O 3.911 1.587 45.096", "O 7.930 6.376 38.868", "O 4.044 0.023 37.779", "O 3.775 6.534 43.144", "O 2.827 5.510 51.426", "O 2.232 1.192 47.402", "O 4.482 3.691 50.098", "O 4.445 5.407 38.508", "O 6.523 5.891 43.533", "O 0.478 4.294 46.552", "O 6.700 2.394 40.900", "O 3.469 2.679 38.524", "O 1.435 2.569 40.591", "O 7.966 1.238 38.552", "O 2.489 6.723 40.036", "O 4.019 1.459 41.088", "O 5.752 2.023 51.978"], "doped": ["Ge 3.882 1.711 36.947", "Ge 4.198 6.484 37.045", "Ge 7.960 2.212 36.962", "Ge 0.011 5.527 37.315", "Ge 5.937 2.044 35.612", "Ge 6.160 6.061 35.620", "Ge 1.914 1.920 35.511", "In 2.023 5.970 35.697", "Ge 5.991 4.049 34.189", "Ge 6.049 0.030 34.176", "Ge 1.921 7.993 34.106", "Ge 2.007 3.923 34.149", "Ge 3.998 3.998 32.722", "Ge 3.991 8.024 32.763", "Ge 7.990 0.018 32.664", "Ge -0.015 3.985 32.746", "Ge 4.030 1.988 31.308", "Ge 3.991 6.021 31.327", "Ge -0.035 2.022 31.268", "Ge 7.992 5.995 31.316", "Ge 6.000 1.998 29.848", "Ge 5.991 6.002 29.887", "Ge 2.005 2.008 29.895", "Ge 1.983 6.018 29.899", "Ge 5.994 4.011 28.445", "Ge 6.005 8.006 28.454", "Ge 1.991 -0.003 28.472", "Ge 1.998 4.013 28.468", "Ge 3.991 4.012 27.028", "Ge 3.994 -0.009 27.041", "Ge -0.011 -0.008 27.041", "Ge -0.012 4.009 27.044", "Ge 3.996 1.998 25.615", "Ge 3.995 6.018 25.608", "Ge -0.013 2.002 25.619", "Ge -0.008 6.013 25.615", "Ge 6.007 2.002 24.196", "Ge 6.009 6.017 24.194", "Ge 1.991 2.000 24.191", "Ge 1.992 6.016 24.184", "Ge 6.009 4.009 22.770", "Ge 6.010 8.023 22.769", "Ge 1.993 8.024 22.763", "Ge 1.995 4.006 22.765", "Ge 4.003 4.009 21.344", "Ge 4.003 8.024 21.344", "Ge -0.013 8.024 21.341", "Ge -0.012 4.009 21.343", "Ge 4.005 2.003 19.919", "Ge 4.004 6.017 19.920", "Ge -0.010 2.004 19.918", "Ge 8.017 6.016 19.919", "Ge 6.011 2.004 18.494", "Ge 6.011 6.017 18.495", "Ge 1.998 2.004 18.496", "Ge 1.998 6.017 18.496", "Ge 6.013 4.011 17.071", "Ge 6.013 8.024 17.071", "Ge 2.000 8.024 17.072", "Ge 2.000 4.011 17.072", "Ge 4.007 4.011 15.648", "Ge 4.007 8.025 15.648", "Ge -0.006 8.025 15.648", "Ge -0.006 4.011 15.648", "Ge 4.009 2.005 14.225", "Ge 4.009 6.018 14.224", "Ge -0.005 2.005 14.225", "Ge -0.005 6.018 14.225", "Ge 6.016 2.005 12.802", "Ge 6.016 6.019 12.802", "Ge 2.003 2.005 12.802", "Ge 2.003 6.019 12.802", "Ge 6.018 4.012 11.381", "Ge 6.018 8.026 11.380", "Ge 2.004 8.026 11.380", "Ge 2.004 4.012 11.380", "Ge 4.012 4.013 9.961", "Ge 4.012 8.027 9.961", "Ge -0.002 8.027 9.961", "Ge -0.002 4.013 9.961", "Ge 4.014 2.007 8.547", "Ge 4.014 6.020 8.547", "Ge 0.000 2.007 8.547", "Ge 0.000 6.020 8.547", "Ge 6.020 2.007 7.128", "Ge 6.020 6.020 7.128", "Ge 2.007 2.007 7.128", "Ge 2.007 6.020 7.128", "H 6.020 0.818 6.165", "H 6.020 3.196 6.165", "H 6.020 7.209 6.165", "H 6.020 4.831 6.165", "H 2.007 3.196 6.165", "H 2.007 0.818 6.165", "H 2.007 4.831 6.165", "H 2.007 7.209 6.165", "Ge 7.613 3.283 45.399", "Ge 7.662 6.865 49.236", "Ge 2.935 5.994 44.525", "Ge 0.478 4.022 48.253", "Ge 5.400 6.876 42.583", "Ge 3.300 4.970 49.819", "Ge 0.079 1.544 40.091", "Ge 3.054 3.064 53.913", "Ge 3.152 2.695 40.030", "Ge 0.808 6.531 40.305", "Ge 4.566 3.160 44.646", "Ge 0.367 4.806 53.987", "Ge 4.250 2.307 51.116", "Ge 4.696 7.841 49.161", "Ge 3.593 0.574 46.413", "Ge 5.458 1.881 41.863", "Ge 6.067 2.461 53.647", "Ge 3.985 5.755 40.042", "Ge 0.512 1.142 47.300", "Ge 0.123 5.319 43.197", "Ge 1.560 6.681 51.792", "H 2.090 7.804 52.651", "H 7.842 5.519 55.205", "H 6.179 1.213 54.505", "H 2.640 1.928 54.836", "O 0.290 0.038 40.961", "O 2.084 4.485 54.239", "O -0.131 3.810 37.721", "O 5.895 0.497 42.822", "O 3.898 6.314 48.888", "O 3.807 0.856 50.245", "O 2.094 4.204 48.837", "O 4.747 3.518 54.183", "O 7.971 1.594 45.703", "O 0.980 7.283 50.253", "O 1.250 6.244 44.155", "O 2.914 2.523 52.240", "O 0.100 3.663 43.774", "O 3.274 4.313 44.863", "O 0.552 5.300 41.510", "O 4.906 0.542 47.578", "O 5.907 3.578 45.681", "O 7.617 3.261 53.725", "O 7.970 7.570 47.665", "O 6.231 7.558 49.935", "O 5.125 3.171 42.989", "O 3.326 6.955 45.912", "O 0.230 5.807 52.554", "O 3.644 4.207 40.755", "O 7.438 5.138 49.067", "O 5.306 6.536 40.873", "O 7.996 2.351 48.472", "O 3.937 1.572 45.028", "O 7.836 6.225 38.911", "O 4.178 0.120 37.677", "O 3.775 6.553 43.104", "O 2.815 5.511 51.408", "O 2.254 1.196 47.335", "O 4.481 3.708 50.094", "O 4.626 5.509 38.441", "O 6.541 5.931 43.490", "O 0.464 4.309 46.521", "O 6.729 2.380 40.767", "O 3.513 2.758 38.324", "O 1.448 2.587 40.326", "O 7.946 1.147 38.384", "O 2.493 6.662 39.844", "O 4.038 1.474 40.911", "O 5.750 2.032 51.975"]}, "notes_on_the_results": {"warnings": ["In r²SCAN a site in the first atomic layer of Ge is only 0.03 eV over the interface's lowest and gives a shift of +0.57 eV, so the shift hangs on which is taken.", "In r²SCAN a site in the third atomic layer of Ge is only 0.05 eV over the interface's lowest and gives a shift of +0.33 eV, so the shift hangs on which is taken.", "The doped cell has a partly filled band. So its step includes the band bending in Ge by any carriers that balance the dopant's charge, and isn't a change in the band offset.", "In r²SCAN the segregation energy from Ge changes by +0.15 eV at the lower density, so the main value isn't a lone dopant's."]}, "run_times": ["r²SCAN relaxation in our DFT code, 28 runs (165 atoms): 340 to 868 s each on 16 vCPUs (AMD EPYC).", "search of the dopant's sites with the learned potential PET-MAD (165 atoms): 640 s on 16 vCPUs (Intel Xeon).", "r²SCAN relaxation in our DFT code, 27 runs (165 to 330 atoms): 408 to 2,527 s each on 32 vCPUs (AMD EPYC, Intel Xeon).", "r²SCAN single point in our DFT code, 18 runs (2 to 166 atoms): 6 to 872 s each on 16 vCPUs (AMD EPYC, Intel Xeon).", "r²SCAN single point in our DFT code, 8 runs (165 to 330 atoms): 240 to 764 s each on 32 vCPUs (AMD EPYC, Intel Xeon).", "r²SCAN single point in our DFT code, 2 runs (165 atoms): 646 to 826 s each on 60 vCPUs (AMD EPYC, Intel Xeon).", "HSE06 single point in our DFT code, 8 runs (165 atoms): 146 to 209 s each on 32 vCPUs (AMD EPYC).", "r²SCAN band edges of a bulk crystal in our DFT code, 2 runs (2 atoms): 4 to 6 s each on 16 vCPUs (AMD EPYC).", "HSE06 band edges of a bulk crystal in our DFT code (2 atoms): 6 s on 16 vCPUs (AMD EPYC)."]}